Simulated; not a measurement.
{"formula": "C14H10N4O6Zn", "space_group": "P-1", "property": "Bader charges", "method": {"name": "r²SCAN+rVV10, with Bader's analysis of the density", "program": "our DFT code", "known_error": "In our tests on over 100 crystals, our DFT code's and VASP's mean charges of an element differed by 0.01 e in the median, and by about 0.3 e at most, in perchlorates, where our DFT code's match a calculation with all the electrons."}, "notes": ["Sites are numbered by element in the order of the structure's list, and are given only where an element's atoms differ by 0.05 e or more.", "A Bader charge is not an oxidation state: in a salt it's usually smaller, and in an alloy it also counts how the atoms share the space.", "Our own script averages the atoms' charges, and gives any maximum of the density on a bond between two like atoms of a non-metal or metalloid to those atoms.", "The remaining notes are on the crystal's structure and ground state.", "In a crystal of molecules, the gap in r²SCAN+rVV10 was typically 35 to 45% narrower than by G₀W₀ in our tests."], "structure": {"cell": {"a": 4.945, "b": 6.396, "c": 12.417, "alpha": 91.75, "beta": 100.16, "gamma": 112.21}, "sites": [["Zn", "1a", 0, 0, 0], ["C", "2i", 0.0089, 0.7878, 0.2039], ["C", "2i", 0.035, 0.2814, 0.6935], ["C", "2i", 0.1592, 0.6865, 0.1337], ["C", "2i", 0.1608, 0.1753, 0.6305], ["C", "2i", 0.1826, 0.9391, 0.7773], ["C", "2i", 0.2286, 0.9965, 0.6722], ["C", "2i", 0.3422, 0.8672, 0.6119], ["O", "2i", 0.1803, 0.7571, 0.0397], ["O", "2i", 0.257, 0.5475, 0.1738], ["O", "2i", 0.4124, 0.2612, 0.0703], ["N", "2i", 0.071, 0.0479, 0.8377], ["N", "2i", 0.4289, 0.7545, 0.5651], ["H", "2i", 0.0329, 0.585, 0.3361], ["H", "2i", 0.2083, 0.2291, 0.5517], ["H", "2i", 0.2435, 0.807, 0.8132], ["H", "2i", 0.3852, 0.3952, 0.1008], ["H", "2i", 0.4302, 0.7013, 0.9728]], "relaxed_in": "r²SCAN+rVV10", "starting_structure": "a measured one from the Crystallography Open Database"}, "values": {"mean_charges_e": {"Zn": 1.39, "C": 0.57, "O": -1.26, "N": -1.29, "H": 0.34}, "charges_of_unlike_sites_e": {"C1": 0.52, "C2": 0.03, "C3": 1.77, "C4": 0.02, "C5": 0.62, "C6": 0.09, "C7": 0.93, "N1": -1.33, "N2": -1.26, "H1": 0.12, "H2": 0.14, "H3": 0.16, "H4": 0.65, "H5": 0.64}, "mean_basin_volumes_Å3": {"Zn": 9.1, "C": 9.2, "O": 16.0, "N": 18.2, "H": 4.1}}, "ground_state": {"method": "r²SCAN+rVV10", "program": "our DFT code", "energy_above_hull_meV_per_atom": 226, "magnetic_order": "none"}, "notes_on_the_results": {"notes": ["The basins leave out 2% of the cell, where the density is under 0.001 electrons per bohr³.", "The remaining notes are on the crystal's structure and ground state.", "Its volume ends 6% smaller than in the measured structure from which it began. The calculation leaves out thermal and zero-point expansion."]}, "run_times": {"this_property": ["Our DFT code, r²SCAN+rVV10 single point with Bader charges (35 atoms, 140 k-points): 23 s on 16 vCPUs (AMD EPYC)."]}}